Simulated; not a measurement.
{"formula": "NaHgBr3", "space_group": "P-1", "property": "orbital make-up of the electronic states", "method": {"name": "r²SCAN+rVV10, with Löwdin's projections of the states", "program": "our DFT code", "known_error": "In our tests on 61 crystals, our DFT code and VASP agreed within 0.05 eV on a centre and 1 point on a share nine times in ten, but another choice of orbitals often changes a share by 10 to 60% of itself, and typically moves a centre by 0.1 eV, or by 0.3 for an early metal's d and 0.7 for a metal's p."}, "notes": ["Our DFT code projects the states on free atoms' orbitals, made orthogonal by Löwdin's method, and our own script averages over energy, so counts and shares are approximate.", "A shell's centre is the mean energy of the middle 80% of its filled states, over all its element's atoms, and its marks are the means around their 10% and 90% points. Its count includes its share of the bonds, so a formally empty shell has one too.", "Energies are from the valence-band top, and states are counted down to −17 eV. A shell may have gaps between its marks, so its centre is a mean and needn't be a level. Weight in a distant band can pull a mark far out, and the centre too.", "The shares of the highest filled and the lowest empty state are means over any states that are degenerate with them. Those within 0.3 eV can differ, since a flatter band nearby can outweigh that state.", "These states are calculated without spin–orbit coupling, which would split Br 4p and Hg 5d.", "The remaining notes are on the crystal's structure and ground state.", "The gap of a halide in r²SCAN+rVV10 is typically 25 to 35% too narrow, by our tests."], "caution": "Some of these results are doubtful; see the notes after them.", "structure": {"cell": {"a": 6.816, "b": 7.246, "c": 8.026, "alpha": 120.15, "beta": 96.75, "gamma": 110.46}, "sites": [["Na", "2i", 0.1592, 0.3033, 0.3526], ["Hg", "2i", 0.3805, 0.7339, 0.1898], ["Br", "2i", 0.0887, 0.8186, 0.0575], ["Br", "2i", 0.2396, 0.8112, 0.5539], ["Br", "2i", 0.4554, 0.5179, 0.769]], "relaxed_in": "r²SCAN+rVV10", "starting_structure": "a calculated one from the Alexandria database"}, "values": {"filled_shells": {"Hg 5d": {"electrons_per_atom": 10.0, "centre_eV": -5.48, "lower_mark_eV": -6.0, "upper_mark_eV": -4.2}, "Br 4p": {"electrons_per_atom": 5.6, "centre_eV": -1.32, "lower_mark_eV": -3.4, "upper_mark_eV": -0.3}}, "shares_within_0.3_eV_of_the_valence_band_top_percent": {"Br 4p": 90, "Hg 5d": 8, "the rest": 2}, "shares_within_0.3_eV_of_the_conduction_band_bottom_percent": {"Br 4p": 30, "Hg 5d": 2, "the rest": 68}, "shares_of_the_highest_filled_state_percent": {"Br 4p": 89, "Hg 5d": 9, "the rest": 2}, "shares_of_the_lowest_empty_state_percent": {"Br 4p": 26, "Hg 5d": 2, "the rest": 72}}, "ground_state": {"method": "r²SCAN+rVV10", "program": "our DFT code", "energy_above_hull_meV_per_atom": 36, "magnetic_order": "none"}, "notes_on_the_results": {"notes": ["The rest of the states lies in shells that aren't named, such as most elements' outer s, or in no orbital, as between the atoms. At the conduction-band bottom it is so large that the named shells are a poor description. Most metals' empty p shells aren't projected on, so their neighbours' counts and shares take in part of that weight.", "The remaining notes are on the crystal's structure and ground state.", "The crystal's relaxation moved far from the starting structure.", "The crystal's strongest bonds, judged by their lengths, formed layers before its relaxation, and now form a three-dimensional network."]}, "run_times": {"this_property": ["Our DFT code, r²SCAN+rVV10 single point with density of states (10 atoms, 80 k-points, 810-point k-mesh for the density of states): 55 s on 16 vCPUs (Intel Xeon)."]}}